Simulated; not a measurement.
{"series": "A molecule breaks one of a surface atom's bonds (the etchant: HF; the proton's relay: MeOH; the surface: α-cristobalite SiO₂(101) with 4.9 single silanols per nm²; the site: 1; the atom's end groups at first: F; the kind of bond: one to the solid; the earlier steps' gas: HF)", "what_changes": "the number of earlier steps on that atom", "about": "These values are gathered from the members' own records, and the series may have further members that aren't given here. A pair of members is compared in the methods that have both. The methods disagree on it if two put it in opposite orders, each by more than any stated margin, and it's otherwise too close to tell if one is within that margin. Signs are counted likewise. A percentage is null where the mean size is within the margin. Agreement between methods doesn't show that they're right.", "quantities": [{"quantity": "the barrier from the lowest earlier minimum on the surface to the saddle, in eV", "methods_and_checks": ["Plane-wave PAW DFT on slabs in VASP 6.6.1, with no zero-point terms. A learned potential proposed the structures, r²SCAN+rVV10 converged them, and any other method is a single point on those. Where 17 saddles from the same search were set against experiments, mostly for small molecules on silicon and metals, r²SCAN+rVV10's energy from the gas was off by 0.38 eV on average (70% of their mean size), and too low in 16. Against seven measured activation energies of eliminations from silanes, halodisilanes and germanes in the gas, r²SCAN+rVV10 with zero-point terms was off by 0.18 eV on average (8%), and missed our mark on the changes between like reactions (0.28 eV off, or about 100% of their mean size). On those molecules ωB97M-V (7%) and CCSD(T) (5%) met our marks. The highest step of one atom's removal didn't predict the measured activation energies of eight whole etches of Si and SiO₂, and missed our mark. Three of those, all by halogens or their atoms, had a stage for which no path to a stable product was found, and the other five were off by 0.8 eV on average (about 80%). These checks, and any counts of repeated searches, are from calculations in our DFT code, another code. The quickest 26 of 28 steps that were searched afresh in both codes had the same sort of outcome, though in one a search found only a part of the path. Their r²SCAN+rVV10 barriers and other energies differed by a mean 0.018 eV (under 2%), and by at most 0.05 eV but for two reaction energies (0.13 and 0.28 eV), whose searches probably found different products. The other 2 weren't compared. RPBE has no dispersion term, so can put a state that dispersion binds, as it does a large adsorbed molecule, far too high. The methods' agreement is therefore also counted without it. A value “on a cluster” is a hybrid's on the slab, corrected to the named method on a cluster that is cut from it, and so isn't independent of that hybrid's."], "members": [{"member": "0, (*O)₃SiF, bond to *O (a back bond)", "r²SCAN+rVV10": 1.44, "CCSD(T) on a cluster": 1.71, "HSE06-D3(BJ)": 1.68, "rev-vdW-DF2": 1.51, "RPBE": 2.06, "ωB97M-V on a cluster": 1.6}, {"member": "1, (*O)₂SiF₂, bond to *O (a back bond)", "note": "Its own record lists a doubt. Its saddle is very loose, or another motion's.", "r²SCAN+rVV10": 0.74, "CCSD(T) on a cluster": 0.9, "HSE06-D3(BJ)": 0.91, "rev-vdW-DF2": 0.82, "RPBE": 1.17, "ωB97M-V on a cluster": 0.81}, {"member": "2, (*O)SiF₃, bond to *O (a back bond)", "note": "Its own record lists a doubt. Its saddle is very loose, or another motion's.", "r²SCAN+rVV10": 0.57, "CCSD(T) on a cluster": 0.68, "HSE06-D3(BJ)": 0.64, "rev-vdW-DF2": 0.62, "RPBE": 1.11, "ωB97M-V on a cluster": 0.55}], "agreement": {"margin": 0.03, "all methods but CCSD(T) on a cluster and RPBE and ωB97M-V on a cluster": {"on_each_member's_sign": {"agree": 3, "disagree": 0}, "on_each_pair's_order": {"agree": 3, "disagree": 0}}, "all methods": {"on_each_member's_sign": {"agree": 3, "disagree": 0}, "on_each_pair's_order": {"agree": 3, "disagree": 0}}, "HSE06-D3(BJ) against r²SCAN+rVV10": {"on_each_member's_sign": {"agree": 3, "disagree": 0}, "on_each_pair's_order": {"agree": 3, "disagree": 0}, "mean_difference": 0.16, "mean_absolute_difference_as_percent_of_the_mean_size": 17.5, "mean_absolute_difference_in_changes_between_members_as_percent_of_their_mean_size": 19.5}, "rev-vdW-DF2 against r²SCAN+rVV10": {"on_each_member's_sign": {"agree": 3, "disagree": 0}, "on_each_pair's_order": {"agree": 3, "disagree": 0}, "mean_difference": 0.0667, "mean_absolute_difference_as_percent_of_the_mean_size": 7.3, "mean_absolute_difference_in_changes_between_members_as_percent_of_their_mean_size": 3.4}, "CCSD(T) on a cluster against r²SCAN+rVV10": {"on_each_member's_sign": {"agree": 3, "disagree": 0}, "on_each_pair's_order": {"agree": 3, "disagree": 0}, "mean_difference": 0.18, "mean_absolute_difference_as_percent_of_the_mean_size": 19.6, "mean_absolute_difference_in_changes_between_members_as_percent_of_their_mean_size": 18.4}, "RPBE against r²SCAN+rVV10": {"on_each_member's_sign": {"agree": 3, "disagree": 0}, "on_each_pair's_order": {"agree": 3, "disagree": 0}, "mean_difference": 0.53, "mean_absolute_difference_as_percent_of_the_mean_size": 57.8, "mean_absolute_difference_in_changes_between_members_as_percent_of_their_mean_size": 21.8}, "ωB97M-V on a cluster against r²SCAN+rVV10": {"on_each_member's_sign": {"agree": 3, "disagree": 0}, "on_each_pair's_order": {"agree": 3, "disagree": 0}, "mean_difference": 0.07, "mean_absolute_difference_as_percent_of_the_mean_size": 9.1, "mean_absolute_difference_in_changes_between_members_as_percent_of_their_mean_size": 20.7}}}, {"quantity": "the largest rise on the whole way from the reactants to the products, any desorption included, in eV", "methods_and_checks": ["Plane-wave PAW DFT on slabs in VASP 6.6.1, with no zero-point terms. A learned potential proposed the structures, r²SCAN+rVV10 converged them, and any other method is a single point on those. Where 17 saddles from the same search were set against experiments, mostly for small molecules on silicon and metals, r²SCAN+rVV10's energy from the gas was off by 0.38 eV on average (70% of their mean size), and too low in 16. Against seven measured activation energies of eliminations from silanes, halodisilanes and germanes in the gas, r²SCAN+rVV10 with zero-point terms was off by 0.18 eV on average (8%), and missed our mark on the changes between like reactions (0.28 eV off, or about 100% of their mean size). On those molecules ωB97M-V (7%) and CCSD(T) (5%) met our marks. The highest step of one atom's removal didn't predict the measured activation energies of eight whole etches of Si and SiO₂, and missed our mark. Three of those, all by halogens or their atoms, had a stage for which no path to a stable product was found, and the other five were off by 0.8 eV on average (about 80%). These checks, and any counts of repeated searches, are from calculations in our DFT code, another code. The quickest 26 of 28 steps that were searched afresh in both codes had the same sort of outcome, though in one a search found only a part of the path. Their r²SCAN+rVV10 barriers and other energies differed by a mean 0.018 eV (under 2%), and by at most 0.05 eV but for two reaction energies (0.13 and 0.28 eV), whose searches probably found different products. The other 2 weren't compared. RPBE has no dispersion term, so can put a state that dispersion binds, as it does a large adsorbed molecule, far too high. The methods' agreement is therefore also counted without it. A value “on a cluster” is a hybrid's on the slab, corrected to the named method on a cluster that is cut from it, and so isn't independent of that hybrid's."], "members": [{"member": "0, (*O)₃SiF, bond to *O (a back bond)", "note": "It includes the relay's own desorption. In r²SCAN+rVV10 its surface after the step lies 0.57 eV above the lowest product found, so a better way to the gas may need up to that much less.", "r²SCAN+rVV10": 1.61, "CCSD(T) on a cluster": 1.71, "HSE06-D3(BJ)": 1.68, "rev-vdW-DF2": 1.66, "RPBE": 2.06, "ωB97M-V on a cluster": 1.6}, {"member": "1, (*O)₂SiF₂, bond to *O (a back bond)", "note": "Its own record lists a doubt. It includes the relay's own desorption.", "r²SCAN+rVV10": 1.04, "CCSD(T) on a cluster": 0.98, "HSE06-D3(BJ)": 1.11, "rev-vdW-DF2": 1.09, "RPBE": 1.17, "ωB97M-V on a cluster": 1.0}, {"member": "2, (*O)SiF₃, bond to *O (a back bond)", "note": "Its own record lists a doubt. It includes the relay's own desorption.", "r²SCAN+rVV10": 1.32, "CCSD(T) on a cluster": 1.11, "HSE06-D3(BJ)": 1.17, "rev-vdW-DF2": 1.14, "RPBE": 1.11, "ωB97M-V on a cluster": 1.18}], "agreement": {"margin": 0.03, "all methods but CCSD(T) on a cluster and RPBE and ωB97M-V on a cluster": {"on_each_member's_sign": {"agree": 3, "disagree": 0}, "on_each_pair's_order": {"agree": 3, "disagree": 0}}, "all methods": {"on_each_member's_sign": {"agree": 3, "disagree": 0}, "on_each_pair's_order": {"agree": 2, "disagree": 1}}, "HSE06-D3(BJ) against r²SCAN+rVV10": {"on_each_member's_sign": {"agree": 3, "disagree": 0}, "on_each_pair's_order": {"agree": 3, "disagree": 0}, "mean_difference": -0.00333, "mean_absolute_difference_as_percent_of_the_mean_size": 7.3, "mean_absolute_difference_in_changes_between_members_as_percent_of_their_mean_size": 38.6}, "rev-vdW-DF2 against r²SCAN+rVV10": {"on_each_member's_sign": {"agree": 3, "disagree": 0}, "on_each_pair's_order": {"agree": 3, "disagree": 0}, "mean_difference": -0.0267, "mean_absolute_difference_as_percent_of_the_mean_size": 7.1, "mean_absolute_difference_in_changes_between_members_as_percent_of_their_mean_size": 40.4}, "CCSD(T) on a cluster against r²SCAN+rVV10": {"on_each_member's_sign": {"agree": 3, "disagree": 0}, "on_each_pair's_order": {"agree": 3, "disagree": 0}, "mean_difference": -0.0567, "mean_absolute_difference_as_percent_of_the_mean_size": 9.3, "mean_absolute_difference_in_changes_between_members_as_percent_of_their_mean_size": 54.4}, "RPBE against r²SCAN+rVV10": {"on_each_member's_sign": {"agree": 3, "disagree": 0}, "on_each_pair's_order": {"agree": 2, "disagree": 1}, "mean_difference": 0.123, "mean_absolute_difference_as_percent_of_the_mean_size": 19.9, "mean_absolute_difference_in_changes_between_members_as_percent_of_their_mean_size": 115.8}, "ωB97M-V on a cluster against r²SCAN+rVV10": {"on_each_member's_sign": {"agree": 3, "disagree": 0}, "on_each_pair's_order": {"agree": 3, "disagree": 0}, "mean_difference": -0.0633, "mean_absolute_difference_as_percent_of_the_mean_size": 4.8, "mean_absolute_difference_in_changes_between_members_as_percent_of_their_mean_size": 22.8}}}, {"quantity": "the saddle's energy from the gas, in eV", "methods_and_checks": ["Plane-wave PAW DFT on slabs in VASP 6.6.1, with no zero-point terms. A learned potential proposed the structures, r²SCAN+rVV10 converged them, and any other method is a single point on those. Where 17 saddles from the same search were set against experiments, mostly for small molecules on silicon and metals, r²SCAN+rVV10's energy from the gas was off by 0.38 eV on average (70% of their mean size), and too low in 16. Against seven measured activation energies of eliminations from silanes, halodisilanes and germanes in the gas, r²SCAN+rVV10 with zero-point terms was off by 0.18 eV on average (8%), and missed our mark on the changes between like reactions (0.28 eV off, or about 100% of their mean size). On those molecules ωB97M-V (7%) and CCSD(T) (5%) met our marks. The highest step of one atom's removal didn't predict the measured activation energies of eight whole etches of Si and SiO₂, and missed our mark. Three of those, all by halogens or their atoms, had a stage for which no path to a stable product was found, and the other five were off by 0.8 eV on average (about 80%). These checks, and any counts of repeated searches, are from calculations in our DFT code, another code. The quickest 26 of 28 steps that were searched afresh in both codes had the same sort of outcome, though in one a search found only a part of the path. Their r²SCAN+rVV10 barriers and other energies differed by a mean 0.018 eV (under 2%), and by at most 0.05 eV but for two reaction energies (0.13 and 0.28 eV), whose searches probably found different products. The other 2 weren't compared. RPBE has no dispersion term, so can put a state that dispersion binds, as it does a large adsorbed molecule, far too high. The methods' agreement is therefore also counted without it. A value “on a cluster” is a hybrid's on the slab, corrected to the named method on a cluster that is cut from it, and so isn't independent of that hybrid's."], "members": [{"member": "0, (*O)₃SiF, bond to *O (a back bond)", "r²SCAN+rVV10": -0.05, "CCSD(T) on a cluster": 0.38, "HSE06-D3(BJ)": 0.24, "rev-vdW-DF2": 0.08, "RPBE": 1.28, "ωB97M-V on a cluster": 0.22}, {"member": "1, (*O)₂SiF₂, bond to *O (a back bond)", "note": "Its own record lists a doubt. Its saddle is very loose, or another motion's.", "r²SCAN+rVV10": -0.73, "CCSD(T) on a cluster": -0.37, "HSE06-D3(BJ)": -0.48, "rev-vdW-DF2": -0.59, "RPBE": 0.44, "ωB97M-V on a cluster": -0.51}, {"member": "2, (*O)SiF₃, bond to *O (a back bond)", "note": "Its own record lists a doubt. Its saddle is very loose, or another motion's.", "r²SCAN+rVV10": -0.85, "CCSD(T) on a cluster": -0.45, "HSE06-D3(BJ)": -0.55, "rev-vdW-DF2": -0.63, "RPBE": 0.79, "ωB97M-V on a cluster": -0.64}], "agreement": {"margin": 0.03, "all methods but CCSD(T) on a cluster and RPBE and ωB97M-V on a cluster": {"on_each_member's_sign": {"agree": 2, "disagree": 1}, "on_each_pair's_order": {"agree": 3, "disagree": 0}}, "all methods": {"on_each_member's_sign": {"agree": 0, "disagree": 3}, "on_each_pair's_order": {"agree": 2, "disagree": 1}}, "HSE06-D3(BJ) against r²SCAN+rVV10": {"on_each_member's_sign": {"agree": 2, "disagree": 1}, "on_each_pair's_order": {"agree": 3, "disagree": 0}, "mean_difference": 0.28, "mean_absolute_difference_as_percent_of_the_mean_size": 51.5, "mean_absolute_difference_in_changes_between_members_as_percent_of_their_mean_size": 6.2}, "rev-vdW-DF2 against r²SCAN+rVV10": {"on_each_member's_sign": {"agree": 2, "disagree": 1}, "on_each_pair's_order": {"agree": 3, "disagree": 0}, "mean_difference": 0.163, "mean_absolute_difference_as_percent_of_the_mean_size": 30.1, "mean_absolute_difference_in_changes_between_members_as_percent_of_their_mean_size": 11.2}, "CCSD(T) on a cluster against r²SCAN+rVV10": {"on_each_member's_sign": {"agree": 2, "disagree": 1}, "on_each_pair's_order": {"agree": 3, "disagree": 0}, "mean_difference": 0.397, "mean_absolute_difference_as_percent_of_the_mean_size": 73.0, "mean_absolute_difference_in_changes_between_members_as_percent_of_their_mean_size": 8.8}, "RPBE against r²SCAN+rVV10": {"on_each_member's_sign": {"agree": 0, "disagree": 3}, "on_each_pair's_order": {"agree": 2, "disagree": 1}, "mean_difference": 1.38, "mean_absolute_difference_as_percent_of_the_mean_size": 254.0, "mean_absolute_difference_in_changes_between_members_as_percent_of_their_mean_size": 58.8}, "ωB97M-V on a cluster against r²SCAN+rVV10": {"on_each_member's_sign": {"agree": 2, "disagree": 1}, "on_each_pair's_order": {"agree": 3, "disagree": 0}, "mean_difference": 0.233, "mean_absolute_difference_as_percent_of_the_mean_size": 42.9, "mean_absolute_difference_in_changes_between_members_as_percent_of_their_mean_size": 7.5}}}, {"quantity": "the adsorption energy, in eV", "methods_and_checks": ["Plane-wave PAW DFT on slabs in VASP 6.6.1, with no zero-point terms. A learned potential proposed the structures, r²SCAN+rVV10 converged them, and any other method is a single point on those. Where 17 saddles from the same search were set against experiments, mostly for small molecules on silicon and metals, r²SCAN+rVV10's energy from the gas was off by 0.38 eV on average (70% of their mean size), and too low in 16. Against seven measured activation energies of eliminations from silanes, halodisilanes and germanes in the gas, r²SCAN+rVV10 with zero-point terms was off by 0.18 eV on average (8%), and missed our mark on the changes between like reactions (0.28 eV off, or about 100% of their mean size). On those molecules ωB97M-V (7%) and CCSD(T) (5%) met our marks. The highest step of one atom's removal didn't predict the measured activation energies of eight whole etches of Si and SiO₂, and missed our mark. Three of those, all by halogens or their atoms, had a stage for which no path to a stable product was found, and the other five were off by 0.8 eV on average (about 80%). These checks, and any counts of repeated searches, are from calculations in our DFT code, another code. The quickest 26 of 28 steps that were searched afresh in both codes had the same sort of outcome, though in one a search found only a part of the path. Their r²SCAN+rVV10 barriers and other energies differed by a mean 0.018 eV (under 2%), and by at most 0.05 eV but for two reaction energies (0.13 and 0.28 eV), whose searches probably found different products. The other 2 weren't compared. RPBE has no dispersion term, so can put a state that dispersion binds, as it does a large adsorbed molecule, far too high. The methods' agreement is therefore also counted without it. A value “on a cluster” is a hybrid's on the slab, corrected to the named method on a cluster that is cut from it, and so isn't independent of that hybrid's."], "members": [{"member": "0, (*O)₃SiF, bond to *O (a back bond)", "r²SCAN+rVV10": -1.5, "CCSD(T) on a cluster": -1.33, "HSE06-D3(BJ)": -1.43, "rev-vdW-DF2": -1.43, "RPBE": -0.78, "ωB97M-V on a cluster": -1.37}, {"member": "1, (*O)₂SiF₂, bond to *O (a back bond)", "note": "Its own record lists a doubt.", "r²SCAN+rVV10": -1.47, "CCSD(T) on a cluster": -1.27, "HSE06-D3(BJ)": -1.39, "rev-vdW-DF2": -1.4, "RPBE": -0.72, "ωB97M-V on a cluster": -1.33}, {"member": "2, (*O)SiF₃, bond to *O (a back bond)", "note": "Its own record lists a doubt.", "r²SCAN+rVV10": -1.42, "CCSD(T) on a cluster": -1.12, "HSE06-D3(BJ)": -1.19, "rev-vdW-DF2": -1.26, "RPBE": -0.32, "ωB97M-V on a cluster": -1.19}], "agreement": {"margin": 0.03, "all methods but CCSD(T) on a cluster and RPBE and ωB97M-V on a cluster": {"on_each_member's_sign": {"agree": 3, "disagree": 0}, "on_each_pair's_order": {"agree": 2, "disagree": 0, "too_close_to_tell": 1}}, "all methods": {"on_each_member's_sign": {"agree": 3, "disagree": 0}, "on_each_pair's_order": {"agree": 2, "disagree": 0, "too_close_to_tell": 1}}, "HSE06-D3(BJ) against r²SCAN+rVV10": {"on_each_member's_sign": {"agree": 3, "disagree": 0}, "on_each_pair's_order": {"agree": 2, "disagree": 0, "too_close_to_tell": 1}, "mean_difference": 0.127, "mean_absolute_difference_as_percent_of_the_mean_size": 8.7, "mean_absolute_difference_in_changes_between_members_as_percent_of_their_mean_size": 200.0}, "rev-vdW-DF2 against r²SCAN+rVV10": {"on_each_member's_sign": {"agree": 3, "disagree": 0}, "on_each_pair's_order": {"agree": 2, "disagree": 0, "too_close_to_tell": 1}, "mean_difference": 0.1, "mean_absolute_difference_as_percent_of_the_mean_size": 6.8, "mean_absolute_difference_in_changes_between_members_as_percent_of_their_mean_size": 112.5}, "CCSD(T) on a cluster against r²SCAN+rVV10": {"on_each_member's_sign": {"agree": 3, "disagree": 0}, "on_each_pair's_order": {"agree": 2, "disagree": 0, "too_close_to_tell": 1}, "mean_difference": 0.223, "mean_absolute_difference_as_percent_of_the_mean_size": 15.3, "mean_absolute_difference_in_changes_between_members_as_percent_of_their_mean_size": 162.5}, "RPBE against r²SCAN+rVV10": {"on_each_member's_sign": {"agree": 3, "disagree": 0}, "on_each_pair's_order": {"agree": 2, "disagree": 0, "too_close_to_tell": 1}, "mean_difference": 0.857, "mean_absolute_difference_as_percent_of_the_mean_size": 58.5, "mean_absolute_difference_in_changes_between_members_as_percent_of_their_mean_size": 475.0}, "ωB97M-V on a cluster against r²SCAN+rVV10": {"on_each_member's_sign": {"agree": 3, "disagree": 0}, "on_each_pair's_order": {"agree": 2, "disagree": 0, "too_close_to_tell": 1}, "mean_difference": 0.167, "mean_absolute_difference_as_percent_of_the_mean_size": 11.4, "mean_absolute_difference_in_changes_between_members_as_percent_of_their_mean_size": 125.0}}}, {"quantity": "the reaction energy, in eV", "methods_and_checks": ["Plane-wave PAW DFT on slabs in VASP 6.6.1, with no zero-point terms. A learned potential proposed the structures, r²SCAN+rVV10 converged them, and any other method is a single point on those. Where 17 saddles from the same search were set against experiments, mostly for small molecules on silicon and metals, r²SCAN+rVV10's energy from the gas was off by 0.38 eV on average (70% of their mean size), and too low in 16. Against seven measured activation energies of eliminations from silanes, halodisilanes and germanes in the gas, r²SCAN+rVV10 with zero-point terms was off by 0.18 eV on average (8%), and missed our mark on the changes between like reactions (0.28 eV off, or about 100% of their mean size). On those molecules ωB97M-V (7%) and CCSD(T) (5%) met our marks. The highest step of one atom's removal didn't predict the measured activation energies of eight whole etches of Si and SiO₂, and missed our mark. Three of those, all by halogens or their atoms, had a stage for which no path to a stable product was found, and the other five were off by 0.8 eV on average (about 80%). These checks, and any counts of repeated searches, are from calculations in our DFT code, another code. The quickest 26 of 28 steps that were searched afresh in both codes had the same sort of outcome, though in one a search found only a part of the path. Their r²SCAN+rVV10 barriers and other energies differed by a mean 0.018 eV (under 2%), and by at most 0.05 eV but for two reaction energies (0.13 and 0.28 eV), whose searches probably found different products. The other 2 weren't compared. RPBE has no dispersion term, so can put a state that dispersion binds, as it does a large adsorbed molecule, far too high. The methods' agreement is therefore also counted without it. A value “on a cluster” is a hybrid's on the slab, corrected to the named method on a cluster that is cut from it, and so isn't independent of that hybrid's."], "members": [{"member": "0, (*O)₃SiF, bond to *O (a back bond)", "note": "It's to the lowest product found, which is at another bond or site than the path. The path's own is +0.11 eV in r²SCAN+rVV10.", "r²SCAN+rVV10": -0.46, "HSE06-D3(BJ)": -0.32, "rev-vdW-DF2": -0.36, "RPBE": -0.07}, {"member": "1, (*O)₂SiF₂, bond to *O (a back bond)", "note": "Its own record lists a doubt. It's to the lowest product found, which is at another bond or site than the path. The path's own is -0.43 eV in r²SCAN+rVV10.", "r²SCAN+rVV10": -0.5, "HSE06-D3(BJ)": -0.4, "rev-vdW-DF2": -0.44, "RPBE": -0.3}, {"member": "2, (*O)SiF₃, bond to *O (a back bond)", "note": "Its own record lists a doubt. It's to the lowest product found. The path's own is -0.10 eV in r²SCAN+rVV10.", "r²SCAN+rVV10": -0.19, "HSE06-D3(BJ)": -0.1, "rev-vdW-DF2": -0.2, "RPBE": -0.53}], "agreement": {"margin": 0.03, "all methods but RPBE": {"on_each_member's_sign": {"agree": 3, "disagree": 0}, "on_each_pair's_order": {"agree": 3, "disagree": 0}}, "all methods": {"on_each_member's_sign": {"agree": 3, "disagree": 0}, "on_each_pair's_order": {"agree": 1, "disagree": 2}}, "HSE06-D3(BJ) against r²SCAN+rVV10": {"on_each_member's_sign": {"agree": 3, "disagree": 0}, "on_each_pair's_order": {"agree": 3, "disagree": 0}, "mean_difference": 0.11, "mean_absolute_difference_as_percent_of_the_mean_size": 28.7, "mean_absolute_difference_in_changes_between_members_as_percent_of_their_mean_size": 16.1}, "rev-vdW-DF2 against r²SCAN+rVV10": {"on_each_member's_sign": {"agree": 3, "disagree": 0}, "on_each_pair's_order": {"agree": 3, "disagree": 0}, "mean_difference": 0.05, "mean_absolute_difference_as_percent_of_the_mean_size": 14.8, "mean_absolute_difference_in_changes_between_members_as_percent_of_their_mean_size": 35.5}, "RPBE against r²SCAN+rVV10": {"on_each_member's_sign": {"agree": 3, "disagree": 0}, "on_each_pair's_order": {"agree": 1, "disagree": 2}, "mean_difference": 0.0833, "mean_absolute_difference_as_percent_of_the_mean_size": 80.9, "mean_absolute_difference_in_changes_between_members_as_percent_of_their_mean_size": 235.5}}}]}